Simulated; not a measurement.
{"formula": "Hf2TiPt4Sb4", "space_group": "I-42m", "property": "spin–orbit splittings at the band edges", "method": {"name": "r²SCAN with spin–orbit coupling", "program": "dft", "known_error": "In our tests on 11 semiconductors with no atom heavier than tellurium, r²SCAN's split-off energies were typically 5% under the measured ones (in Carrier and Wei, arXiv:cond-mat/0403409), while its gaps are usually too narrow, and its spin splittings have had only one test against measurement (Sakano et al., arXiv:1205.3005)."}, "notes": ["The bands, and so the gap, were made self-consistent with spin–orbit coupling, with no atom moved.", "Coordinates of k are in the reciprocal axes of the conventional cell."], "caution": "The crystal's structure or ground state is in some doubt; see the notes after the results.", "values": {"r²SCAN_gap_without_the_coupling_eV": 0.91, "r²SCAN_gap_with_the_coupling_eV": 0.94, "valence_top_at": "Γ", "conduction_bottom_at": "zone-boundary point k = (0, 0, 1)", "valence_spin_splitting_meV": 0, "valence_spin_splitting_coefficient_α_eV_Å": "under 0.05", "conduction_spin_splitting_meV": 0, "conduction_spin_splitting_coefficient_α_eV_Å": 0.12}, "structure": {"cell": {"a": 6.305, "c": 12.387}, "sites": [["Hf", "4d", 0, 0.5, 0.25], ["Ti", "2a", 0, 0, 0], ["Pt", "8i", 0.2299, 0.2299, 0.1284], ["Sb", "4c", 0, 0.5, 0], ["Sb", "4e", 0, 0, 0.2685]], "relaxed_in": "r²SCAN", "starting_structure": "a calculated one from the Open Quantum Materials Database"}, "ground_state": {"method": "r²SCAN", "program": "dft", "energy_above_hull_meV_per_atom": 4, "magnetic_order": "none"}, "notes_on_the_results": {"notes": ["Without the coupling, neither edge is a threefold level that lies clear of the other bands, so no split-off energy is given.", "Spins at the valence edge: the band's two branches lie within 1 meV of each other. Near Γ they have no splitting that is linear in k, or one with a coefficient under 0.05 eV Å. The fit gives about 0.018, which is too small to be resolved here.", "Spins at the conduction edge: the band's two branches lie within 1 meV of each other. Near the zone-boundary point k = (0, 0, 1) they part by 2αk, with a linear coefficient α of 0.12 eV Å across [0 0 1] and next to nothing along it. The spins turn the opposite way to k as k goes round the point, in Dresselhaus's pattern. Their component along any one axis makes up at most 50% of their squared length, with each direction of k weighted by its splitting squared. Rashba's pattern makes up 0% of the spins' squared length, with the same weights.", "The remaining notes are on the crystal's structure and ground state.", "Without spin–orbit coupling, a narrow gap in r²SCAN of a compound of Sb, Te, Hg or Tl can be too wide as well as too narrow."]}, "run_times": {"this_property": ["r²SCAN+SOC single point with band energies (11 atoms, 36 k-points, with a search for the band edges over many further k-points): 46 s on 16 vCPUs (AMD EPYC)."]}}